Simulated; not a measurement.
{"formula": "Na2Cr2AsSe6", "space_group": "C2/m", "property": "refractive index and optical absorption", "method": {"name": "r²SCAN by independent particles, moved to HSE06's gap, without excitons, local fields, phonons or spin–orbit coupling", "program": "dft", "known_error": "We have no test on magnets, and in our tests on 54 other crystals with direct gaps over 1.2 eV, it missed the refractive index measured below the gap by 3% on average."}, "notes": ["In a magnet one shift for all transitions is crude, and those within an ion's own shell, which colour many such crystals, are missing.", "HSE06 can open a false gap in a magnetic chalcogenide, pnictide or intermetallic compound of V, Cr, Fe, Co or Ni that is really a metal, or make a real gap far too wide: in one of our tests three times the measured one.", "The onsets share the error of HSE06's gap. In our tests on 44 magnetic insulators of 3d metals, HSE06 missed the measured gap, mostly an edge of absorption, by 0.7 eV on average, and was usually too wide.", "The remaining notes are on the crystal's structure and ground state.", "r²SCAN can choose the wrong magnetic order, or give one to a crystal that really has none."], "caution": "Some of these results are doubtful; see the notes after them.", "structure": {"cell": {"a": 6.439, "b": 11.205, "c": 7.258, "beta": 106.61}, "sites": [["Na", "4g", 0, 0.1628, 0], ["Cr", "4h", 0, 0.3325, 0.5], ["As", "2c", 0, 0, 0.5], ["Se", "4i", 0.2772, 0, 0.2989], ["Se", "8j", 0.2354, 0.1713, 0.7005]], "relaxed_in": "r²SCAN", "starting_structure": "a calculated one from the Alexandria database"}, "values": {"refractive_index_at_long_wavelengths": 3.12, "electronic_permittivity": 9.72, "refractive_index_at_589_nm": 3.57, "refractive_index_at_589_nm_by_polarisation": {"perpendicular to the ab plane": 2.97, "along a": 3.79, "along b": 3.89}, "birefringence_at_long_wavelengths": 0.587, "birefringence_at_589_nm": 0.912, "abbe_number": null, "onset_of_direct_absorption_at_1_per_μm_eV": 1.03, "onset_above_band_gap_eV": 0.53, "onset_of_direct_absorption_at_10_per_μm_eV": 2.28, "direct_absorption_at_589_nm_per_μm": 9.7, "efficiency_of_an_ideal_solar_cell_0.5_μm_thick_by_direct_absorption_percent": 9.9}, "ground_state": {"method": "r²SCAN", "program": "dft", "energy_above_hull_meV_per_atom": 14, "magnetic_order": "ferromagnetic", "kind_of_order_is_decided_in_this_method": false}, "notes_on_the_results": {"notes": ["Every transition is moved up by 0.27 eV, which makes the least direct gap 0.94 eV, as in HSE06. The band gap in HSE06 is 0.50 eV, and without a phonon or the flip of a spin nothing is absorbed between the two.", "The transition across r²SCAN's least direct gap, at Γ, is allowed: its Kane energy 2|p|²/m is 1.26 eV, as a mean over polarisations. That is summed over the 2 transitions within about 0.03 eV of the lowest.", "Some polarisation reaches 1 per μm at 0.99 eV, and at 1.32 eV all of them do, a spread of 0.33 eV. The first polarisation lies along a and the last nearly perpendicular to the ab plane, 84° apart.", "Up to 8 eV, the mean ε₂, smoothed by 0.1 eV, has peaks of 2.2 at 1.4 eV, 13 at 2.7 eV and 13 at 4.4 eV.", "Light of 589 nm lies above the direct gap, so the index there is the real part of a complex one, which we haven't tested and which can change fast with the wavelength. The mean index rises by 0.6955 from 656 to 486 nm, for an Abbe number of 3.7, which doesn't count, since the crystal absorbs at or near those wavelengths.", "Sunlight (AM1.5G) offers 66.8 mA/cm² above the band gap of 0.50 eV, of which a film 500 nm thick on a mirror, with no reflection at its front, absorbs 46.7 by direct transitions. With only the radiative loss of a perfect absorber with that gap, a film's efficiency would be 9.9%.", "The remaining notes are on the crystal's structure and ground state.", "The magnetic order is undecided, since the lowest states are too close to rank with confidence.", "The gap depends on the order: in r²SCAN and on the same k-points, another state, with opposed spins and no net moment, has a gap that is 0.05 eV wider.", "Without a U, the gap in r²SCAN of a compound with moments on an open d shell can be several times too narrow."]}, "run_times": {"this_property": ["HSE06 single point with band energies, 2 runs (11 atoms, 30 k-points, bands at 8 k-points, spin-polarised): 35 to 67 s each on 16 vCPUs.", "PBEsol+U single point, 6 runs (11 atoms, 12 k-points, spin-polarised): 10 to 14 s each on 4 vCPUs (Intel Xeon), summing to 69 s.", "PBEsol+U search for the lowest filling of the orbitals (11 atoms, 12 k-points, spin-polarised, light settings): 12 s on 4 vCPUs (Intel Xeon).", "r²SCAN single point with independent-particle optics (11 atoms, 160 k-points, 80-point k-mesh for the optics, 139 bands, k·p interpolation between the k-points, spin-polarised): 66 s on 16 vCPUs (Intel Xeon).", "r²SCAN single point with independent-particle optics (11 atoms, 160 k-points, 1 k-point for the optics, 27 empty bands, spin-polarised): 66 s on 16 vCPUs (Intel Xeon).", "Together these used 68 vCPU-minutes."]}}